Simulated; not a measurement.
{"formula": "Er2Ru2O7", "space_group": "Fd-3m", "property": "magnetic ground state among collinear orders", "method": {"name": "r²SCAN", "program": "our DFT code", "known_error": "On insulators without a U in our tests, it told rightly whether a magnet has a net moment or is an antiferromagnet in 124 of 135, missed measured ordered moments by 0.4 μB on average, and gave an order to 9 of 22 that really have none. Its competing phases and elements may have used one too. Put on one zero, their energies agreed within 0.13 meV per atom in nine of ten, but about one magnetic run in fifty ended in another state."}, "notes": ["The moments are spins alone, and a site's is that within a sphere whose radius is about 0.4 of its atom's shortest bond. That holds only a third to three quarters of a 4d or 5d ion's spin.", "A label such as O2 counts that element's sites, in the structure's order.", "Er is calculated as trivalent, with its 4f electrons held in the core, so their moment and levels are left out. Its PAW file is pslibrary's, regenerated with an added f projector that was set by agreement with VASP."], "caution": "Some of these results are doubtful; see the notes after them.", "structure": {"origin_choice": 2, "cell": {"a": 10.08}, "sites": [["Er", "16c", 0, 0, 0], ["Ru", "16d", 0.5, 0.5, 0.5], ["O", "8a", 0.125, 0.125, 0.125], ["O", "48f", 0.4118, 0.125, 0.125]], "relaxed_in": "r²SCAN", "starting_structure": "a measured one from the Crystallography Open Database"}, "values": {"magnetic_order_without_4f_moments": "antiferromagnetic", "kind_of_order_is_decided_in_this_method": false, "net_moment_without_4f_moments_μB_per_formula_unit": 0.0, "site_moments_without_4f_moments_μB": {"Ru": [1.18, -1.18], "O2": [0.08, -0.08, 0.0]}, "list_of_orders": [{"order": "spins opposed in 2/3 of the Ru–Ru pairs at 3.57 Å and 2/3 at 6.18 Å", "energy_meV_per_magnetic_atom": -69}, {"order": "the ground state's order (spins opposed in 2/3 of the Ru–Ru pairs at 3.57 Å and 1/3 at 6.18 Å)", "energy_meV_per_magnetic_atom": -68}, {"order": "spins opposed in half of the Ru–Ru pairs at 3.57 Å and half at 6.18 Å", "energy_meV_per_magnetic_atom": -52}, {"order": "spins opposed in 1/3 of the Ru–Ru pairs at 3.57 Å and 2/3 at 6.18 Å", "energy_meV_per_magnetic_atom": -35}, {"order": "parallel spins", "energy_meV_per_magnetic_atom": 0}]}, "ground_state": {"method": "r²SCAN", "program": "our DFT code", "energy_above_hull_meV_per_atom": 0}, "notes_on_the_results": {"notes": ["By their coarse meshes of k-points, the list's energies can be several meV off.", "The magnetic order is undecided, since the states that were compared may fill their orbitals differently. The values are for the one that ends lowest. Spins are opposed in 2/3 of the Ru–Ru pairs at 3.56 Å.", "This is the lowest state found from six collinear starts. The list's distances and energies, per Ru, are from rougher runs with fewer k-points, on the structure relaxed from parallel spins. With the two compared states relaxed and with the full k-points, this state lies 73 meV per Ru below parallel spins. The order that is lowest in the list has no final run to set against this one, so the pattern of the opposed spins is in doubt. The list leaves out the state without moments, which lies at +391.", "This order drops a symmetry axis through the Ru ions, whose partly filled d level can then take a filling of its orbitals that parallel spins may have missed. So its difference from parallel spins may not be a coupling of the spins, and the order is in doubt.", "In its magnetic order, a distortion shifts atoms by up to 0.02 Å, which is averaged out in the structure that is given.", "Without a U, the gap in r²SCAN of a compound with moments on an open d shell can be several times too narrow.", "The ground state leaves out spin–orbit coupling, which is strong on Ru, and can change or remove the moments, and with them the order and any gap."]}}